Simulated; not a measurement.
{"formula": "Ba2B6O9(OH)4", "space_group": "P2_1", "property": "a calculation that gave no result", "of": "the gap's shift by zero-point motion and by warming, and its slope", "method": {"name": "the gap with temperature, starting from the crystal as relaxed in r²SCAN", "program": "Our DFT code; VASP 6.6.1", "settings": {"functional": "r2SCAN"}, "in_general": "Second-order perturbation theory (Allen, Heine and Cardona, non-adiabatic) shifts the ground state's band edges by PBEsol's or r²SCAN's harmonic phonons, corrected for long polar waves. Thermal expansion comes from a learned potential, which relaxes the crystal itself, and its effect from the ground state's method. Anharmonicity, spin–orbit coupling and excitons are omitted. PBE's zero-point shifts mostly lie within 25% of measured ones (Miglio and others, 2020), and slopes are usually too gentle. A run that names no functional takes r²SCAN where the tool allows that for the crystal, and otherwise PBEsol. In our tests on 15 crystals, r²SCAN's zero-point shifts were 40% over measured ones at the median. PBEsol's shifts are ABINIT's or Quantum ESPRESSO 7.5's, with our own pseudopotentials. r²SCAN's are VASP's, from displaced supercells. Our scripts join the sums and work out α, the expansion, supercells' force constants and, outside ABINIT, the longest waves."}, "notes": ["Its times may leave out other runs that it had begun."], "structure": {"cell": {"a": 6.837, "b": 8.721, "c": 8.474, "beta": 100.68}, "sites": [["Ba", "2a", 0.1952, 0, 0.2822], ["Ba", "2a", 0.2458, 0.1397, 0.7638], ["H", "2a", 0.184, 0.8017, 0.6051], ["H", "2a", 0.3228, 0.5477, 0.7381], ["H", "2a", 0.3789, 0.8387, 0.0062], ["H", "2a", 0.4416, 0.2692, 0.2095], ["B", "2a", 0.0721, 0.3544, 0.0574], ["B", "2a", 0.0955, 0.3638, 0.3667], ["B", "2a", 0.1403, 0.6344, 0.0527], ["B", "2a", 0.355, 0.5699, 0.4089], ["B", "2a", 0.367, 0.463, 0.9636], ["B", "2a", 0.4577, 0.2935, 0.4526], ["O", "2a", 0.0083, 0.5158, 0.0344], ["O", "2a", 0.0375, 0.2944, 0.2075], ["O", "2a", 0.063, 0.7747, 0.0794], ["O", "2a", 0.0823, 0.8736, 0.5573], ["O", "2a", 0.162, 0.5273, 0.3614], ["O", "2a", 0.2507, 0.2705, 0.4657], ["O", "2a", 0.2669, 0.465, 0.7924], ["O", "2a", 0.2802, 0.337, 0.039], ["O", "2a", 0.3351, 0.6137, 0.0411], ["O", "2a", 0.4087, 0.7232, 0.4078], ["O", "2a", 0.4171, 0.9459, 0.0173], ["O", "2a", 0.4879, 0.721, 0.6908], ["O", "2a", 0.4973, 0.962, 0.5481]], "relaxed_in": "r²SCAN", "starting_structure": "a measured one from the Crystallography Open Database"}, "notes_on_the_results": {"notes": ["It was stopped before it finished."]}, "run_times": {"this_calculation": ["Our DFT code, r²SCAN single point (50 atoms, 24 k-points): 17 s on 16 vCPUs (Intel Xeon).", "Our DFT code, r²SCAN DFPT permittivity and Born charges with their ground state (50 atoms, 24 k-points, further k-points of its own for the field's response): 82 s on 16 vCPUs (Intel Xeon)."]}}